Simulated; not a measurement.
{"formula": "Al4CO4", "space_group": "Cmc2_1", "property": "core-level shift in X-ray photoemission", "of": {"line": "C 1s", "reference": "graphite, in space group 194"}, "method": {"name": "r²SCAN without spin–orbit coupling, with a core electron taken out of one atom in a supercell of 54 atoms, and the valence electrons relaxed (ΔSCF). Our own script subtracts the reference crystal's result", "program": "VASP 6.6.1, with our DFT code and pydefect 0.10.1 for a charged supercell's images", "known_error": "In our tests on 16 lines of oxides with a gap, 11 shifts were 0.4 to 1.5 eV above the measured ones, by 1.1 on average, and the others, which were Ti's and those of the narrow-gap Bi₂O₂Se, were up to 0.8 below them."}, "notes": ["The hole leaves the supercell charged. The screening part includes a correction of +0.75 eV for its periodic images, with the electrons' permittivity of 3.1 to 3.2 that our DFT code gives in r²SCAN.", "Counted from the valence band's top, as the known error's measurements of such crystals are too, a shift tells as much of that top as of the atom's charge. Counted from the Fermi level, as most spectra are, the line would lie higher by up to that top's real distance from the conduction band. The top is r²SCAN's, whose error differs between kinds of state, so a small shift between two crystals with unlike tops may be the functional's.", "A positive shift is a higher binding energy than the reference's. The initial-state part is from the level's depth in the ground state, and the screening part is positive where the hole is screened less well than in the reference. Satellites, vibrations and surfaces are left out.", "The level's depth is from the crystal's own cell, and the screening part from two runs of the supercell with the same settings, with the hole and without. There the hole's atom is a species of its own, and the others may have softer PAW files.", "The reference was calculated at its measured structure.", "The remaining notes are on the crystal's structure and ground state.", "The gap in r²SCAN is typically 20 to 30% too narrow, by our tests."], "structure": {"cell": {"a": 5.738, "b": 8.539, "c": 9.095}, "sites": [["Al", "4a", 0, 0.0619, 0], ["Al", "4a", 0, 0.3986, 0.0804], ["Al", "8b", 0.2288, 0.3359, 0.7904], ["C", "4a", 0, 0.1952, 0.1747], ["O", "4a", 0, 0.1952, 0.8448], ["O", "4a", 0, 0.4418, 0.7008], ["O", "8b", 0.2449, 0.0652, 0.4661]], "relaxed_in": "r²SCAN", "starting_structure": "a measured one from the Crystallography Open Database"}, "values": {"binding_energy_from_the_valence_band_top_eV": 279.76, "binding_energy_shift_eV": -4.64, "initial_state_part_eV": -4.98, "screening_part_eV": 0.34, "counted_from": "the valence band's top", "reference_counted_from": "the Fermi level"}, "ground_state": {"method": "r²SCAN", "program": "our DFT code", "energy_above_hull_meV_per_atom": 0, "magnetic_order": "none"}, "run_times": {"this_property": ["Our DFT code, r²SCAN DFPT permittivity and Born charges with their ground state (18 atoms, 48 k-points, further k-points of its own for the field's response): 12 s on 16 vCPUs (AMD EPYC).", "pydefect, image-charge correction: 2 s on 4 vCPUs (Intel Xeon).", "Its runs, timed or not, include those on its reference."]}}